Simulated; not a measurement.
{"material": "Os on BAs(110)", "family": "semiconductors under one contact", "design": {"semiconductor": "BAs", "face": "(110)", "contact": "Os"}, "name": "Os on BAs(110)", "semiconductor": "BAs", "semiconductor_face": "(110)", "contact": "Os", "contact_structure": "hcp", "contact_space_group": "P6_3/mmc", "spin": "none, so any magnetic order is left out", "terminating_element": null, "segregated_element": null, "method": "Periodic cells of alternating semiconductor and contact, each with two interfaces and its own orientation of the contact, which takes the strain. The learned potential PET-MAD chose each cell's endings and arrangement. Our DFT code then relaxed all but the semiconductor's middle in r²SCAN (PAW, 480 eV). A barrier joins r²SCAN's Fermi level to the bulk's HSE06 band edges through the electrostatic potential in that middle, with spin–orbit coupling in the valence edge. It and the interface energy are means of the cell's two interfaces. The interface energy is against the bulk semiconductor and the strained contact, whose strain energy is the learned potential's, at the chemical potentials given, which are in the middle of any range that is left free, and against the pure element for any added atoms. That with no reservoir has each cell at the potentials that favour it least, of those that the two crystals allow. A relaxation has settled once its forces are under 0.12 eV/Å and the next step promises under 0.03 eV, or once they are under 0.35 eV/Å and two steps have gained under 0.03 eV.", "check_against_measurements": {"summary": "The calculated electron barriers were compared with 84 published values, for cleanly laid metals and a few silicides on 16 semiconductors, and their difference between two semiconductors under one contact was 0.42 eV off (root mean square), or 0.38 eV without two partly finished cases. Diamond, SiC, GaN and ZnO were then set aside, as their barriers had been 0.6 to 1.2 eV off in separate checks of changing the contact, and on the other eleven it was 0.30 eV off, against 0.58 eV for predicting none, with barriers that were 0.16 eV too low on average, and nearly 0.4 eV on ZnS, ZnTe and CdTe. The difference between two contacts on one III–V crystal was worse than predicting none, and so was that between two nitrides or other such compounds on Si or Ge. On Ge, counting a later comparison, six of the seven contacts that were calculated under 0.35 eV measure 0.49 to 0.60. The ordered alloys, InAs, GaSb, AlSb, AlP, BP, BAs, BeTe, CdSe, the polar faces of CdS, compound contacts on any of these but Si and Ge, hole barriers, interface energies and the effect of changing the face are unchecked.", "properties": {"electron barrier": {"bar": "missed, with an error in a change of 0.42 eV, against a bar of 0.40 and 1.50 for predicting no change, once two partly finished cases are counted", "least_change_taken_as_resolved": "0.45 eV"}}, "failed": {"a barrier's change between two contacts on one III–V crystal": "an error in a change of 0.22 eV, against a bar of 0.40 and 0.17 for predicting no change", "a barrier's change between two nitrides or other such compounds on Si or Ge": "an error in a change of 0.36 eV, against a bar of 0.40 and 0.26 for predicting no change"}}, "notes": ["with one cell, the barrier is that of the arrangement found, and another search could give a different one", "arsenic's chemical potential is against its layers as r²SCAN relaxed them, which lie much further apart than in grey arsenic", "every interface is clean and at 0 K; the search lets the outer 3 to 4 Å of each crystal mix, which for a reactive metal can take up most or all of the contact, as that may be only 11 Å thick", "the search is short and can miss the lowest arrangement, and the barriers have no image lowering or band bending", "the k-mesh is shifted to leave out the zone's centre, so states at a band's very edge aren't sampled; a negative barrier means that the Fermi level lies in the band, and its size is rough", "VASP supplied the band edges' small steps from the k-mesh to the true extrema, and the spin–orbit shift"], "electron_barrier_eV": 1.22, "hole_barrier_eV": 0.54, "hse06_band_gap_eV": 1.76, "interface_energy_J_per_m2": 2.0, "interface_energy_with_no_reservoir_J_per_m2": 2.01, "values_are": "means over the cells", "cells_without_a_result": 0, "barrier_standard_error_eV": 0.14, "barrier_standard_error_is": "from the 0.14 eV by which such a contact's cells usually scatter", "chemical_potentials_against_the_elements_eV": {"B": -0.1, "As": -0.1, "Os": 0.0}, "cells": [{"contact_face": "(10-11)", "contact_strains_percent": [-1.1, -2.8], "area_angstrom2": 64.8, "formula": "As56B55Os70", "electron_barrier_eV": 1.22, "hole_barrier_eV": 0.54, "interface_energy_J_per_m2": 2.0, "rough_electron_barriers_at_the_semiconductors_upper_and_lower_faces_from_the_field_in_its_middle_eV": [1.32, 1.11], "k_mesh": [4, 4, 1], "largest_force_eV_per_angstrom": 0.043, "relaxation_settled": true, "thickest_mixed_layer_angstrom": 0.0, "contact_atoms": 70, "contact_atoms_over_3.6_angstrom_from_the_semiconductors": 49, "structure_from_the_learned_potential": {"lattice_angstrom": [[6.769, 4.786, 0.0], [-6.769, 4.786, 0.0], [-4.751, -1.077, 38.469]], "species": ["Os", "Os", "Os", "Os", "Os", "Os", "Os", "Os", "Os", "Os", "Os", "Os", "Os", "Os", "Os", "Os", "Os", "Os", "Os", "Os", "B", "B", "B", "B", "As", "As", "As", "As", "As", "As", "As", "As", "B", "B", "B", "B", "B", "B", "As", "As", "As", "B", "B", "As", "B", "As", "As", "B", "B", "As", "As", "B", "B", "As", "B", "As", "B", "As", "B", "As", "B", "As", "B", "As", "B", "As", "B", "As", "B", "As", "B", "As", "B", "As", "B", "As", "B", "As", "B", "As", "B", "As", "B", "As", "B", "As", "B", "As", "B", "As", "B", "As", "B", "As", "B", "As", "B", "As", "B", "As", "B", "As", "B", "As", "B", "As", "B", "As", "B", "As", "As", "As", "As", "B", "B", "B", "B", "As", "B", "B", "B", "As", "As", "As", "As", "As", "As", "As", "B", "B", "B", "Os", "Os", "Os", "Os", "Os", "Os", "Os", "Os", "Os", "Os", "Os", "Os", "Os", "Os", "Os", "Os", "Os", "Os", "Os", "Os", "Os", "Os", "Os", "Os", "Os", "Os", "Os", "Os", "Os", "Os", "Os", "Os", "Os", "Os", "Os", "Os", "Os", "Os", "Os", "Os", "Os", "Os", "Os", "Os", "Os", "Os", "Os", "Os", "Os", "Os"], "cartesian_positions_angstrom": [[5.753, 4.191, -16.037], [-2.362, 4.191, -16.038], [0.343, 4.184, -16.024], [3.048, 4.184, -16.024], [-5.074, 4.197, -15.948], [-0.992, 1.966, -15.678], [-2.384, 6.752, -15.68], [0.321, 6.757, -15.667], [3.07, 6.757, -15.666], [1.697, 1.979, -15.622], [1.694, 5.2, -13.975], [4.378, 5.234, -13.884], [-0.99, 5.232, -13.883], [0.339, 0.438, -13.812], [-3.719, 5.225, -13.812], [-0.986, 7.85, -13.664], [-2.394, 3.063, -13.663], [0.309, 3.044, -13.551], [3.079, 3.046, -13.55], [1.695, 7.79, -13.446], [0.251, 8.619, -12.156], [-3.633, 3.834, -12.154], [0.166, 4.645, -12.089], [3.228, 4.642, -12.088], [1.695, 1.676, -12.057], [-2.034, 6.44, -12.055], [-1.342, 1.653, -12.055], [1.701, 6.059, -11.665], [3.396, 3.7, -10.177], [-0.001, 3.7, -10.178], [0.022, 8.324, -10.15], [-3.396, 3.538, -10.149], [-1.744, 7.21, -10.114], [-1.629, 2.423, -10.114], [1.697, 2.48, -10.113], [1.697, 7.138, -9.932], [0.012, 0.008, -8.485], [-3.389, 4.795, -8.485], [1.696, 1.21, -8.49], [-1.712, 5.984, -8.466], [-1.664, 1.197, -8.466], [3.398, 4.815, -8.439], [-0.006, 4.815, -8.439], [1.696, 5.951, -8.337], [1.695, 2.396, -6.783], [0.005, 8.378, -6.776], [-3.383, 3.592, -6.776], [-1.687, 2.394, -6.773], [-1.692, 7.18, -6.773], [-0.005, 3.589, -6.772], [3.395, 3.588, -6.772], [1.695, 7.186, -6.715], [-3.38, 4.79, -5.082], [1.694, 5.982, -5.051], [-0.002, 0.003, -5.081], [-1.688, 5.986, -5.079], [0.001, 4.786, -5.075], [-1.693, 1.2, -5.079], [3.386, 4.786, -5.075], [-5.075, 5.987, -5.084], [-1.692, 7.18, -3.384], [-3.384, 3.59, -3.384], [1.692, 2.393, -3.384], [0.0, 8.376, -3.384], [1.692, 7.18, -3.384], [0.0, 3.59, -3.384], [-1.692, 2.393, -3.384], [3.384, 3.59, -3.384], [-6.769, 4.786, -1.692], [-1.692, 5.983, -1.692], [3.384, 4.786, -1.692], [-5.077, 5.983, -1.692], [-3.384, 4.786, -1.692], [1.692, 5.983, -1.692], [0.0, 4.786, -1.692], [-1.692, 1.197, -1.692], [1.692, 2.393, 0.0], [0.0, 8.376, 0.0], [-1.692, 2.393, 0.0], [3.384, 3.59, 0.0], [-1.692, 7.18, 0.0], [-3.384, 3.59, 0.0], [1.692, 7.18, 0.0], [0.0, 3.59, 0.0], [3.384, 4.786, 1.692], [-5.077, 5.983, 1.692], [0.0, 4.786, 1.692], [-1.692, 1.197, 1.692], [-6.769, 4.786, 1.692], [-1.692, 5.983, 1.692], [-3.384, 4.786, 1.692], [1.692, 5.983, 1.692], [-1.692, 2.393, 3.384], [3.384, 3.59, 3.384], [1.692, 7.18, 3.384], [0.0, 3.59, 3.384], [1.692, 2.393, 3.384], [0.0, 8.376, 3.384], [-1.692, 7.18, 3.384], [-3.384, 3.59, 3.384], [0.01, 4.786, 5.079], [-1.694, 1.188, 5.036], [-3.398, 4.785, 5.08], [1.684, 5.985, 5.09], [3.383, 4.786, 5.069], [-5.071, 5.985, 5.09], [-0.002, 0.0, 5.07], [-1.694, 5.983, 5.097], [-1.695, 2.421, 6.65], [0.008, 3.545, 6.737], [-3.398, 3.544, 6.738], [3.392, 3.618, 6.776], [-0.013, 8.403, 6.776], [1.646, 7.182, 6.804], [1.732, 2.396, 6.805], [-1.696, 7.198, 6.811], [3.388, 4.946, 8.347], [-1.695, 1.413, 8.372], [-0.012, 0.158, 8.348], [-0.038, 4.691, 8.412], [-3.353, 4.692, 8.412], [-1.695, 5.907, 8.459], [1.594, 5.948, 8.509], [-4.986, 5.948, 8.51], [3.873, 4.175, 10.12], [-0.5, 8.962, 10.12], [-3.274, 3.847, 10.384], [-0.116, 3.849, 10.385], [-1.698, 6.434, 10.425], [1.212, 6.444, 10.476], [2.158, 1.656, 10.478], [-0.304, 7.252, 11.77], [-3.09, 7.251, 11.772], [-1.698, 2.464, 11.861], [1.005, 2.451, 11.986], [2.368, 7.238, 11.986], [-1.697, 5.087, 12.123], [1.026, 5.073, 12.233], [-4.421, 5.072, 12.234], [3.723, 5.065, 12.342], [-0.349, 0.278, 12.342], [-3.017, 3.544, 13.99], [-0.381, 3.543, 13.991], [2.337, 3.536, 14.012], [1.034, 8.323, 14.014], [-1.698, 8.322, 14.027], [-3.05, 6.112, 14.305], [-0.345, 6.112, 14.305], [-1.698, 1.329, 14.368], [1.004, 1.328, 14.388], [2.369, 6.115, 14.388], [6.413, 4.622, 16.126], [3.726, 4.621, 16.123], [-4.404, 4.624, 16.104], [-1.699, 4.633, 16.104], [1.004, 4.624, 16.104], [-0.346, 2.419, 16.48], [-3.051, 2.417, 16.477], [2.369, 2.412, 16.474], [-1.698, 7.194, 16.476], [1.002, 7.198, 16.476], [1.01, 0.929, 18.227], [5.067, 5.717, 18.231], [-3.054, 5.713, 18.222], [-0.349, 5.715, 18.227], [2.362, 5.713, 18.227], [1.01, 3.504, 18.58], [-1.7, 3.502, 18.58], [3.717, 3.501, 18.584], [-0.348, 8.29, 18.588], [-4.407, 3.5, 18.576], [2.366, 2.022, 20.337], [-0.346, 2.015, 20.331], [-1.707, 6.808, 20.339], [1.006, 6.801, 20.332], [3.713, 6.802, 20.337], [2.37, 4.589, 20.698], [-0.354, 4.594, 20.689], [5.06, 4.59, 20.699], [-5.753, 4.594, 20.688], [-3.054, 4.593, 20.681]]}, "structure_relaxed_in_r2scan": {"lattice_angstrom": [[6.769, 4.786, 0.0], [-6.769, 4.786, 0.0], [-4.748, -1.007, 38.448]], "species": ["Os", "Os", "Os", "Os", "Os", "Os", "Os", "Os", "Os", "Os", "Os", "Os", "Os", "Os", "Os", "Os", "Os", "Os", "Os", "Os", "B", "B", "B", "B", "As", "As", "As", "As", "As", "As", "As", "As", "B", "B", "B", "B", "B", "B", "As", "As", "As", "B", "B", "As", "B", "As", "As", "B", "B", "As", "As", "B", "B", "As", "B", "As", "B", "As", "B", "As", "B", "As", "B", "As", "B", "As", "B", "As", "B", "As", "B", "As", "B", "As", "B", "As", "B", "As", "B", "As", "B", "As", "B", "As", "B", "As", "B", "As", "B", "As", "B", "As", "B", "As", "B", "As", "B", "As", "B", "As", "B", "As", "B", "As", "B", "As", "B", "As", "B", "As", "As", "As", "As", "B", "B", "B", "B", "As", "B", "B", "B", "As", "As", "As", "As", "As", "As", "As", "B", "B", "B", "Os", "Os", "Os", "Os", "Os", "Os", "Os", "Os", "Os", "Os", "Os", "Os", "Os", "Os", "Os", "Os", "Os", "Os", "Os", "Os", "Os", "Os", "Os", "Os", "Os", "Os", "Os", "Os", "Os", "Os", "Os", "Os", "Os", "Os", "Os", "Os", "Os", "Os", "Os", "Os", "Os", "Os", "Os", "Os", "Os", "Os", "Os", "Os", "Os", "Os"], "cartesian_positions_angstrom": [[5.754, 4.192, -16.073], [-2.362, 4.196, -16.077], [0.34, 4.196, -16.041], [3.051, 4.192, -16.043], [-5.068, 4.218, -16.003], [-0.988, 1.968, -15.684], [-2.389, 6.755, -15.685], [0.324, 6.764, -15.671], [3.067, 6.76, -15.665], [1.697, 1.978, -15.595], [1.697, 5.226, -14.026], [4.364, 5.261, -13.916], [-0.975, 5.259, -13.922], [0.341, 0.448, -13.827], [-3.717, 5.235, -13.824], [-0.981, 7.866, -13.692], [-2.397, 3.082, -13.691], [0.302, 3.05, -13.562], [3.094, 3.048, -13.565], [1.697, 7.813, -13.465], [0.224, 8.624, -12.168], [-3.607, 3.837, -12.165], [0.155, 4.66, -12.098], [3.234, 4.66, -12.099], [1.695, 1.715, -12.062], [-2.029, 6.448, -12.063], [-1.349, 1.664, -12.064], [1.692, 6.07, -11.672], [3.395, 3.691, -10.164], [-0.008, 3.691, -10.164], [0.013, 8.302, -10.154], [-3.397, 3.516, -10.152], [-1.75, 7.2, -10.107], [-1.634, 2.414, -10.108], [1.694, 2.485, -10.112], [1.693, 7.131, -9.931], [0.01, 0.001, -8.488], [-3.393, 4.787, -8.487], [1.693, 1.206, -8.493], [-1.717, 5.977, -8.461], [-1.666, 1.191, -8.462], [3.399, 4.805, -8.427], [-0.013, 4.805, -8.427], [1.693, 5.947, -8.334], [1.693, 2.392, -6.778], [0.003, 8.376, -6.777], [-3.387, 3.589, -6.777], [-1.69, 2.392, -6.768], [-1.694, 7.178, -6.768], [-0.008, 3.584, -6.763], [3.393, 3.584, -6.763], [1.692, 7.184, -6.711], [-3.381, 4.788, -5.082], [1.692, 5.98, -5.049], [-0.003, 0.001, -5.082], [-1.689, 5.982, -5.076], [0.0, 4.784, -5.072], [-1.695, 1.196, -5.077], [3.385, 4.784, -5.072], [-5.077, 5.982, -5.082], [-1.692, 7.18, -3.384], [-3.384, 3.59, -3.384], [1.692, 2.393, -3.384], [0.0, 8.376, -3.384], [1.692, 7.18, -3.384], [0.0, 3.59, -3.384], [-1.692, 2.393, -3.384], [3.384, 3.59, -3.384], [-6.769, 4.786, -1.692], [-1.692, 5.983, -1.692], [3.384, 4.786, -1.692], [-5.077, 5.983, -1.692], [-3.384, 4.786, -1.692], [1.692, 5.983, -1.692], [0.0, 4.786, -1.692], [-1.692, 1.197, -1.692], [1.692, 2.393, 0.0], [0.0, 8.376, 0.0], [-1.692, 2.393, 0.0], [3.384, 3.59, 0.0], [-1.692, 7.18, 0.0], [-3.384, 3.59, 0.0], [1.692, 7.18, 0.0], [0.0, 3.59, 0.0], [3.384, 4.786, 1.692], [-5.077, 5.983, 1.692], [0.0, 4.786, 1.692], [-1.692, 1.197, 1.692], [-6.769, 4.786, 1.692], [-1.692, 5.983, 1.692], [-3.384, 4.786, 1.692], [1.692, 5.983, 1.692], [-1.692, 2.393, 3.384], [3.384, 3.59, 3.384], [1.692, 7.18, 3.384], [0.0, 3.59, 3.384], [1.692, 2.393, 3.384], [0.0, 8.376, 3.384], [-1.692, 7.18, 3.384], [-3.384, 3.59, 3.384], [0.009, 4.787, 5.079], [-1.693, 1.184, 5.041], [-3.396, 4.786, 5.079], [1.684, 5.984, 5.09], [3.383, 4.788, 5.066], [-5.071, 5.984, 5.09], [-0.0, 0.002, 5.066], [-1.693, 5.984, 5.096], [-1.694, 2.409, 6.663], [0.006, 3.543, 6.739], [-3.394, 3.543, 6.739], [3.392, 3.617, 6.77], [-0.01, 8.403, 6.769], [1.65, 7.184, 6.8], [1.731, 2.398, 6.8], [-1.694, 7.202, 6.8], [3.385, 4.934, 8.349], [-1.694, 1.413, 8.411], [-0.004, 0.147, 8.348], [-0.042, 4.694, 8.407], [-3.347, 4.696, 8.406], [-1.694, 5.91, 8.447], [1.594, 5.942, 8.504], [-4.984, 5.943, 8.505], [3.882, 4.15, 10.118], [-0.502, 8.934, 10.117], [-3.282, 3.842, 10.367], [-0.116, 3.84, 10.368], [-1.694, 6.459, 10.411], [1.234, 6.438, 10.474], [2.146, 1.656, 10.474], [-0.285, 7.206, 11.778], [-3.109, 7.209, 11.774], [-1.698, 2.437, 11.822], [1.01, 2.428, 11.994], [2.363, 7.216, 11.994], [-1.7, 5.052, 12.099], [1.039, 5.038, 12.212], [-4.43, 5.038, 12.214], [3.736, 5.018, 12.35], [-0.358, 0.23, 12.347], [-3.01, 3.526, 13.96], [-0.382, 3.526, 13.966], [2.339, 3.516, 13.981], [1.04, 8.303, 13.982], [-1.697, 8.3, 14.013], [-3.057, 6.078, 14.322], [-0.336, 6.078, 14.322], [-1.695, 1.302, 14.36], [1.008, 1.302, 14.385], [2.368, 6.088, 14.384], [6.414, 4.624, 16.107], [3.734, 4.625, 16.108], [-4.399, 4.621, 16.098], [-1.698, 4.623, 16.098], [1.004, 4.62, 16.098], [-0.341, 2.42, 16.459], [-3.052, 2.417, 16.462], [2.371, 2.426, 16.442], [-1.694, 7.198, 16.447], [1.004, 7.21, 16.446], [1.014, 0.955, 18.207], [5.068, 5.742, 18.197], [-3.047, 5.741, 18.193], [-0.344, 5.741, 18.202], [2.366, 5.737, 18.204], [1.013, 3.536, 18.554], [-1.698, 3.537, 18.562], [3.719, 3.529, 18.566], [-0.35, 8.317, 18.564], [-4.399, 3.53, 18.558], [2.371, 2.058, 20.315], [-0.338, 2.053, 20.3], [-1.706, 6.845, 20.32], [1.006, 6.838, 20.303], [3.718, 6.843, 20.303], [2.37, 4.648, 20.657], [-0.353, 4.641, 20.654], [5.069, 4.645, 20.652], [-5.747, 4.644, 20.657], [-3.052, 4.633, 20.639]]}}], "run_times": ["structure search with the learned potential PET-MAD (181 atoms): 907 s on 16 vCPUs (AMD EPYC).", "r²SCAN relaxation in our DFT code (181 atoms): 354 s on 16 vCPUs (AMD EPYC).", "r²SCAN single point in our DFT code (181 atoms): 2,311 s on 16 vCPUs (Intel Xeon)."]}